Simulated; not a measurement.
{"formula": "TmTe", "space_group": "Fm-3m", "property": "the optical frequencies, with the atoms that move in each", "method": {"name": "lattice dynamics at Γ, starting from the crystal as relaxed in RPBE", "program": "our DFT code", "run_in": "RPBE", "as_run": ["Our DFT code calculated the vibrations at Γ by perturbation theory in RPBE, for the relaxed crystal, in its magnetic order."], "in_general": "The harmonic frequencies at the zone centre of the primitive cell are calculated in the ground state's own method and magnetic order, for a metal or an insulator. They leave out the longitudinal shift, anharmonicity and the rest of the zone, so they can't show that a crystal is stable. Against 15 or more crystals' measurements, r²SCAN's and HSE06's highest frequency was typically 2 or 3% off, more if soft. Our DFT code gives the force constants, or VASP the forces on displaced atoms, from which our own scripts take them. The scripts impose the crystal's symmetry and the acoustic sum rule, and find the modes.", "caveats": ["The ground state's runs didn't search the filling of the open d or f shell, so a state of lower energy, perhaps with a gap, may have been missed.", "Its ground states have the 4f electrons of Tm in the valence, without multiplets, so a moment is a spin moment alone. The real Tm²⁺ ion also has a larger orbital moment."]}, "notes": ["Our DFT code calculated the vibrations at Γ by perturbation theory in RPBE, for the relaxed crystal, in its magnetic order."], "values": {"lowest_optical_vibration_at_Γ_in_cm⁻¹": 108, "highest_vibration_at_Γ_without_the_longitudinal_shift_in_cm⁻¹": 108}, "structure": {"cell": {"a": 6.399}, "sites": [["Tm", "4a", 0, 0, 0], ["Te", "4b", 0.5, 0.5, 0.5]], "relaxed_in": "RPBE", "starting_structure": "a measured one from the Crystallography Open Database"}, "notes_on_the_results": {"notes": ["Optical vibrations at Γ in cm⁻¹: 108 (×3). Its kinetic energy is 57% Te and 43% Tm.", "Each element's frequency in cm⁻¹, if one of its atoms moved in every primitive cell, all in step, with the other atoms held, as a root mean square over sites and directions: Tm 71 and Te 81. The root mean square of all the frequencies at Γ, with the three acoustic ones as zero, is 76 cm⁻¹."]}, "run_times": {"this_calculation": ["Our DFT code, RPBE DFPT Γ-point phonons with their ground state (2 atoms, 15×15×15 k-mesh, spin-polarised): 70 s on 16 vCPUs (Intel Xeon)."]}}